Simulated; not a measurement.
{"material": "amorphous SiO₂/largely crystalline HfO₂ with an oxide layer of 50% Lu and 50% Sr", "family": "dipole layers between amorphous silica and largely crystalline hafnia", "design": {"dopant": "Sr", "codopant": "Lu", "share": 50}, "added_cations_1e14_per_cm2": {"Lu": 3.63, "Sr": 3.63}, "method": "Learned potentials made this structure. NEP89 quenched the two films, and PET-MAD relaxed them, and then, with every mass set to 25 u, melted the middle of the stack at 5000 K, held it at 3200 K for 4.5 ps, cooled it to 1400 K in 9 ps and then to 100 K, and relaxed it. r²SCAN at 500 eV (PAW, Γ point, dipole correction) then relaxed it for up to 12 steps, towards 0.12 eV/Å. Atoms tagged 0 stayed where the potentials put them, and those tagged 2 moved as one body. The undoped stacks' and crystalline oxides' values were calculated beforehand in the DFT code, with the same PAW files. A threshold shift is the vacuum step of a blank, which is the same stack with a layer of HfO₂, less this stack's.", "check_against_measurements": "This method missed its check: for six elements, differences between mean shifts were 0.32 V off, where 0.25 was allowed and predicting no change gives 0.44. That supports a large change's direction, and not its size. The other quantities are unchecked. No measured shift was compared for Lu. Measured with Sr alone, in other stacks: the most negative of five caps of unknown dose (Kirsch et al., Applied Physics Letters, 2008), whose shifts were 0.25 to 0.6 V in size (Sivasubramani et al., VLSI Symposium 2007).", "limits": "There is no silicon channel, gate metal or fixed charge, and the layer was put at the interface by hand. The potentials have no explicit long-range electrostatics. PET-MAD's energies favour large dipoles more than r²SCAN's do, so it probably exaggerates differences between layers. The slab's free faces can set its gap. The melt's height is fixed by an assumed volume for each oxide, which the added thickness mostly repeats.", "note": "This is one small glass. Its step scatters from glass to glass by 0.6 to 1.2 V, depending on the layer, so only the mean of many is a prediction. A state's shares are as the DFT code divides it among the atoms, and another division would give other shares.", "zero_of_the_shifts": "The blank only adds HfO₂ to HfO₂, which should shift nothing, yet its vacuum step lies 0.26 ± 0.05 V from that of the stack with no layer, for an unknown cause. So the zero of these shifts is unsure by about that much, and those from the blank were mostly more negative than the measured ones.", "threshold_shift_of_all_cells_V": {"mean": -0.801, "standard_error": 0.08, "cells": 128, "mean_from_the_stack_with_no_layer": -0.537}, "r2SCAN": {"vacuum_step_hafnia_less_silica_eV": -2.28, "slab_gap_eV": 3.423, "highest_filled_state_shares": {"O": 0.95, "Si": 0.03, "Hf": 0.0, "Lu": 0.0, "Sr": 0.02}, "lowest_empty_state_shares": {"O": 0.4, "Si": 0.0, "Hf": 0.6, "Lu": 0.0, "Sr": 0.0}, "threshold_shift_V": 0.709, "largest_force_left_eV_per_angstrom": 0.145, "dopants": {"Lu": {"effective_coordination_number": 5.14, "oxygen_bond_angstrom": 2.195, "share_of_its_oxygens_on_Si": 0.65, "share_of_its_oxygens_on_Hf": 0.55}, "Sr": {"effective_coordination_number": 4.37, "oxygen_bond_angstrom": 2.504, "share_of_its_oxygens_on_Si": 0.89, "share_of_its_oxygens_on_Hf": 0.22}}, "Si_O_Si_bridges": 38, "oxygens_on_one_Si": 20, "O_O_bonds": 0}, "structure_from_the_learned_potentials": {"cell_angstrom": [10.5, 10.5, 29.0], "elements": "O Si Si O O Si Si O O Si O O O O O O Si Si O O O O O Si O O O O O Si O O Si Si Si O O O O O Si O Si O O Si O Si O O O O O O Si Si Si O Si O Si O O O O O Si Si Si O O O O O O O Hf O O Hf Hf O Hf O Hf O O Hf O O O Hf O O Hf O Hf O O Hf O O O O Hf O O O Hf Hf O O O Hf O Hf O Hf O O O Hf O Hf O Hf O O O Hf O O Hf O O Hf O Hf O O O Hf O O O Lu Sr Lu O O O Sr O Lu Lu Sr O O O O Sr O", "tags": "011101101001001000001100111100000101100011010011010001100011010011011000122121121211212112122221111211222212211222212111211221121211122122112122111111111111111111", "positions_angstrom": [[3.617, 1.126, 7.344], [9.636, 2.913, 11.127], [6.673, 3.242, 11.67], [7.521, 0.617, 9.884], [2.63, 7.328, 5.517], [6.901, 6.279, 11.707], [0.614, 3.917, 16.371], [6.095, 4.151, 5.754], [5.504, 3.355, 14.99], [1.507, 3.139, 6.14], [9.418, 0.23, 5.971], [1.923, 8.139, 10.068], [2.141, 4.634, 5.901], [0.182, 6.115, 5.963], [6.191, 3.127, 10.162], [10.441, 2.784, 5.807], [6.279, 2.517, 5.944], [1.749, 6.162, 6.293], [7.219, 9.412, 6.822], [8.988, 1.961, 7.894], [0.668, 2.279, 16.07], [9.33, 4.228, 10.172], [2.459, 2.173, 5.243], [8.832, 9.543, 6.923], [3.873, 4.737, 13.349], [2.016, 6.592, 12.415], [5.497, 2.556, 12.568], [0.639, 8.91, 12.201], [9.32, 8.074, 6.527], [2.61, 7.685, 8.613], [4.846, 8.746, 6.284], [6.202, 2.205, 7.543], [6.778, 5.261, 6.744], [4.552, 9.575, 15.199], [9.443, 6.507, 6.899], [9.924, 1.568, 10.255], [4.568, 8.805, 10.992], [1.699, 2.822, 7.735], [9.465, 6.393, 8.53], [7.808, 2.2, 5.492], [10.141, 9.211, 13.565], [5.509, 6.441, 10.886], [3.26, 8.761, 6.06], [6.913, 7.306, 12.92], [5.09, 1.649, 5.228], [9.194, 1.832, 6.269], [2.893, 1.606, 9.805], [1.142, 7.517, 11.426], [9.324, 9.931, 8.422], [8.03, 6.5, 10.617], [3.969, 6.852, 8.926], [2.619, 8.9, 7.538], [6.53, 4.688, 8.244], [8.168, 2.627, 11.943], [4.466, 3.272, 13.718], [3.077, 2.262, 8.371], [6.088, 8.315, 7.19], [6.265, 6.781, 6.7], [9.364, 5.834, 10.014], [0.308, 3.308, 12.141], [3.602, 1.123, 5.713], [2.045, 4.458, 17.085], [8.343, 5.433, 6.4], [1.749, 6.509, 7.9], [5.415, 8.244, 15.023], [6.881, 4.755, 12.306], [5.746, 3.326, 8.621], [8.882, 0.878, 9.133], [5.006, 7.67, 9.925], [5.972, 8.356, 8.823], [3.092, 10.142, 5.21], [4.138, 3.494, 8.471], [6.72, 0.609, 17.922], [0.286, 7.845, 21.766], [0.334, 9.596, 23.721], [1.418, 7.773, 18.078], [1.7, 9.595, 22.246], [8.306, 9.689, 16.153], [9.276, 5.93, 19.626], [6.949, 2.588, 22.265], [10.497, 7.79, 19.602], [5.538, 0.843, 21.776], [9.38, 0.832, 15.839], [4.347, 9.866, 19.459], [9.541, 4.339, 23.357], [3.727, 1.916, 16.406], [8.393, 9.592, 23.786], [10.245, 4.097, 19.702], [9.644, 0.59, 17.782], [8.06, 4.338, 21.978], [7.9, 2.108, 15.728], [6.949, 6.089, 22.264], [3.136, 9.593, 23.781], [8.395, 6.092, 23.786], [1.7, 2.594, 22.244], [6.84, 9.601, 20.107], [8.174, 9.601, 18.229], [6.722, 7.963, 18.075], [9.246, 7.868, 18.022], [6.952, 9.59, 22.26], [1.503, 9.462, 20.102], [6.44, 6.15, 20.023], [5.579, 2.588, 23.737], [5.534, 4.338, 21.778], [1.699, 6.095, 22.246], [2.815, 7.845, 21.962], [9.499, 9.62, 19.828], [8.064, 7.84, 21.973], [9.539, 7.841, 23.356], [5.72, 4.207, 19.53], [4.906, 2.367, 18.566], [5.535, 7.834, 21.778], [8.394, 2.588, 23.79], [9.541, 0.841, 23.355], [5.58, 6.086, 23.737], [5.52, 8.008, 19.656], [0.284, 4.343, 21.765], [5.767, 0.874, 19.649], [3.896, 7.448, 18.636], [3.457, 9.63, 16.457], [0.336, 2.594, 23.722], [2.715, 9.384, 18.366], [6.82, 4.504, 17.946], [4.282, 4.342, 23.359], [5.579, 9.59, 23.727], [2.521, 6.014, 18.422], [1.39, 5.996, 20.028], [2.818, 0.842, 21.96], [1.444, 2.739, 19.959], [4.282, 7.841, 23.359], [3.804, 4.644, 19.097], [3.535, 9.884, 13.932], [0.192, 0.839, 19.578], [2.814, 4.347, 21.962], [0.335, 6.092, 23.723], [5.794, 1.889, 16.429], [0.288, 0.848, 21.764], [4.284, 0.841, 23.357], [9.851, 7.82, 14.28], [9.4, 2.395, 19.827], [8.066, 0.84, 21.97], [7.889, 6.252, 18.01], [3.137, 2.593, 23.773], [3.137, 6.095, 23.778], [10.1, 4.25, 17.609], [2.348, 0.927, 15.154], [7.974, 4.308, 14.757], [2.852, 2.67, 18.18], [5.599, 0.328, 15.286], [7.921, 6.287, 16.04], [0.409, 4.615, 14.939], [6.835, 10.19, 11.804], [0.375, 10.414, 14.526], [7.771, 8.054, 14.847], [1.653, 4.518, 13.199], [2.699, 0.034, 11.372], [8.674, 9.862, 13.285], [3.041, 2.417, 13.742], [1.837, 0.706, 18.232], [0.026, 6.492, 10.907], [4.273, 7.2, 13.136], [6.715, 2.588, 20.241]]}, "structure_after_r2SCAN": {"cell_angstrom": [10.5, 10.5, 29.0], "elements": "O Si Si O O Si Si O O Si O O O O O O Si Si O O O O O Si O O O O O Si O O Si Si Si O O O O O Si O Si O O Si O Si O O O O O O Si Si Si O Si O Si O O O O O Si Si Si O O O O O O O Hf O O Hf Hf O Hf O Hf O O Hf O O O Hf O O Hf O Hf O O Hf O O O O Hf O O O Hf Hf O O O Hf O Hf O Hf O O O Hf O Hf O Hf O O O Hf O O Hf O O Hf O Hf O O O Hf O O O Lu Sr Lu O O O Sr O Lu Lu Sr O O O O Sr O", "tags": "011101101001001000001100111100000101100011010011010001100011010011011000122121121211212112122221111211222212211222212111211221121211122122112122111111111111111111", "positions_angstrom": [[3.617, 1.126, 7.344], [9.704, 2.834, 11.048], [6.745, 3.176, 11.612], [7.566, 0.607, 9.97], [2.63, 7.328, 5.517], [6.999, 6.213, 11.64], [0.799, 3.565, 16.149], [6.095, 4.151, 5.754], [5.69, 3.121, 14.896], [1.507, 3.139, 6.14], [9.418, 0.23, 5.971], [1.97, 8.117, 10.059], [2.141, 4.634, 5.901], [0.182, 6.115, 5.963], [6.232, 3.097, 10.129], [10.441, 2.784, 5.807], [6.279, 2.517, 5.944], [1.749, 6.162, 6.293], [7.219, 9.412, 6.822], [8.988, 1.961, 7.894], [0.795, 1.953, 15.797], [9.405, 4.126, 10.077], [2.459, 2.173, 5.243], [8.832, 9.543, 6.923], [4.061, 4.57, 13.297], [2.155, 6.455, 12.352], [5.63, 2.388, 12.493], [0.738, 8.754, 12.106], [9.32, 8.074, 6.527], [2.61, 7.685, 8.613], [4.846, 8.746, 6.284], [6.202, 2.205, 7.543], [6.778, 5.261, 6.744], [4.818, 9.353, 15.006], [9.443, 6.507, 6.899], [9.999, 1.492, 10.204], [4.607, 8.679, 11.015], [1.699, 2.822, 7.735], [9.465, 6.393, 8.53], [7.808, 2.2, 5.492], [10.305, 9.009, 13.473], [5.649, 6.346, 10.754], [3.26, 8.761, 6.06], [6.967, 7.296, 12.803], [5.09, 1.649, 5.228], [9.194, 1.832, 6.269], [2.9, 1.618, 9.811], [1.26, 7.366, 11.371], [9.324, 9.931, 8.422], [8.241, 6.426, 10.698], [3.969, 6.852, 8.926], [2.619, 8.9, 7.538], [6.53, 4.688, 8.244], [8.25, 2.589, 11.898], [4.62, 3.088, 13.662], [3.077, 2.262, 8.371], [6.088, 8.315, 7.19], [6.265, 6.781, 6.7], [9.486, 5.734, 9.969], [0.31, 3.211, 12.134], [3.602, 1.123, 5.713], [2.233, 3.996, 16.901], [8.343, 5.433, 6.4], [1.749, 6.509, 7.9], [5.574, 7.951, 14.951], [6.944, 4.689, 12.254], [5.746, 3.326, 8.621], [8.882, 0.859, 9.13], [5.051, 7.61, 9.902], [5.972, 8.356, 8.823], [3.092, 10.142, 5.21], [4.138, 3.494, 8.471], [7.051, 0.167, 17.636], [0.631, 7.339, 21.452], [0.679, 9.09, 23.407], [1.755, 7.303, 17.771], [2.045, 9.088, 21.932], [8.5, 9.242, 15.901], [9.62, 5.464, 19.427], [7.294, 2.081, 21.95], [10.827, 7.301, 19.29], [5.883, 0.336, 21.462], [9.537, 0.399, 15.492], [4.695, 9.367, 19.166], [9.886, 3.832, 23.042], [4.025, 1.568, 16.162], [8.738, 9.086, 23.472], [10.592, 3.636, 19.425], [9.924, 0.09, 17.474], [8.405, 3.831, 21.664], [8.121, 1.771, 15.448], [7.294, 5.582, 21.95], [3.481, 9.086, 23.466], [8.74, 5.586, 23.472], [2.045, 2.087, 21.929], [7.189, 9.087, 19.783], [8.502, 9.111, 17.94], [7.073, 7.411, 17.731], [9.574, 7.349, 17.725], [7.297, 9.083, 21.946], [1.845, 8.981, 19.802], [6.797, 5.642, 19.712], [5.924, 2.082, 23.423], [5.878, 3.831, 21.464], [2.044, 5.588, 21.932], [3.16, 7.338, 21.648], [9.847, 9.124, 19.534], [8.408, 7.333, 21.659], [9.884, 7.334, 23.042], [6.049, 3.703, 19.253], [5.205, 1.891, 18.34], [5.88, 7.327, 21.463], [8.739, 2.081, 23.476], [9.886, 0.335, 23.041], [5.925, 5.58, 23.423], [5.885, 7.5, 19.308], [0.628, 3.837, 21.45], [6.099, 0.374, 19.34], [4.24, 7.006, 18.301], [3.728, 9.377, 16.243], [0.681, 2.087, 23.408], [3.045, 8.925, 18.098], [7.154, 3.936, 17.674], [4.627, 3.835, 23.044], [5.923, 9.084, 23.413], [2.87, 5.572, 18.117], [1.75, 5.51, 19.721], [3.162, 0.336, 21.646], [1.763, 2.262, 19.681], [4.627, 7.334, 23.044], [4.152, 4.199, 18.775], [3.81, 9.686, 13.744], [0.487, 0.358, 19.233], [3.158, 3.84, 21.648], [0.68, 5.586, 23.408], [6.123, 1.606, 16.212], [0.633, 0.341, 21.45], [4.628, 0.334, 23.043], [9.747, 7.587, 13.906], [9.736, 1.942, 19.49], [8.411, 0.334, 21.656], [8.28, 5.663, 17.727], [3.482, 2.087, 23.459], [3.482, 5.589, 23.463], [10.233, 3.962, 17.328], [2.555, 0.623, 15.009], [8.519, 3.865, 14.33], [3.164, 2.24, 17.942], [5.931, 0.048, 15.016], [8.188, 5.715, 15.762], [0.655, 4.376, 14.768], [6.994, 10.194, 11.989], [0.733, 9.898, 14.552], [7.799, 7.544, 14.834], [1.876, 4.307, 13.024], [2.82, -0.083, 11.276], [9.088, 10.113, 13.372], [3.181, 2.251, 13.628], [2.136, 0.265, 17.932], [0.252, 6.268, 10.791], [4.382, 7.056, 13.033], [7.062, 2.082, 19.94]]}, "run_times": ["melt and quench of 2 cells with the learned potential PET-MAD, 64 runs (162 atoms): 1,963 to 6,374 s each on 4 vCPUs (AMD EPYC, Intel Xeon).", "r²SCAN relaxation, 128 runs (162 atoms): 132 to 959 s each on 16 vCPUs (AMD EPYC, Intel Xeon).", "HSE06 single point, 4 runs (162 atoms): 443 to 1,154 s each on 16 vCPUs (AMD EPYC, Intel Xeon)."]}